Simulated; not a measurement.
{"step": "W(Cp)* → W* + (Cp)*", "abbreviations": {"Cp": "cyclopentadienyl, C5H5"}, "face": "W(110)", "about": "Part of a network of reactions for the thermal atomic layer deposition of W on itself. The slab was cut from the crystal at rev-vdW-DF2's lattice (a = 3.172 Å), and is 6.7 Å thick, with its lowest 50% of atoms held. In rev-vdW-DF2's tests of this slab with Cl, CO and an adatom, a finer k-mesh than the energies' moved an energy of adsorption by up to 0.04 eV (2.1%), a wider cell (where the site was the same) by 0.010 eV (0.5%), and more held layers by 0.02 eV (0.8%), where the percentages are of those energies' mean size.", "method": "Plane-wave PAW DFT in our DFT code. rev-vdW-DF2 made the structures and vibrations, from starts that learned potentials proposed, and r²SCAN+rVV10, optB88-vdW and RPBE are single points on those structures. optB88-vdW is close kin to rev-vdW-DF2, so their agreement shows little, and RPBE has no dispersion, so it binds large fragments too weakly. A star marks what is adsorbed. Each fragment is alone in its cell on a clean face, where a film that grows is crowded and rough. Energies are electronic, with no zero-point energy unless they say so. The slab is W64, with its lowest 32 atoms held, in a cell of 1.14 nm² by 22.5 Å, with a dipole correction. Its k-mesh is 3×3 for structures and 3×3 for energies, which are extrapolated from a Gaussian smearing of 0.2 eV. Each energy had a search for lower electronic states. rev-vdW-DF2's also tested for a magnet, and the other methods have spin only where it found one. Wavenumbers are with the slab held still, so by the reduced mass the stretch of a bond to one of its atoms is too low, by up to about half where that atom is much the lighter. Reactants and products are each at their lowest found, and apart, from runs that aren't among those timed here. Atoms count as bonded within 1.22 times the sum of their covalent radii plus 0.1 Å, and hollows of different stacking aren't told apart.", "search": "The learned potential PET-MAD began 32 scans, and refined the lowest, which it also tried at 24 other places. Another learned potential climbed from 32 copies of the lowest tops. DFT tried 3 of the lowest paths, and a lower one may exist. Moves between sites and conformers are taken to be faster than the step. One calculator jumped between all these structures, which is the likely cause of any warning on its trajectory's energy.", "known_errors": ["Against 15 barriers of small molecules on Ru, Rh, Ir and NiAl, derived from measurements (three are those of functionals that match molecular beams, one of them RPBE), the mean absolute error was 0.41 eV (46% of the mean size) in rev-vdW-DF2, 0.50 (55%) in r²SCAN+rVV10, 0.35 (39%) in optB88-vdW and 0.16 (18%) in RPBE. On average rev-vdW-DF2 put the 7 from the gas 0.56 eV (77%) too low, the 5 splittings on the surface 0.29 eV (31%) too low and the 3 recombinations 0.28 eV (22%) too high. In rev-vdW-DF2, 29 differences between them of over 0.2 eV (0.87 on average) were 58% off, and 86% had the right sign. So rev-vdW-DF2 missed our pass mark (0.2 eV and 25%, with differences under 50% off and 85% right in sign). RPBE met it. Trends between faces are barely tested. No measured case had a halogen, a precursor or a large ligand, or was on Mo or a silicide.", "In all 26 whole reactions that were checked against tabulated enthalpies (of metal halides, carbonyls and RuO₄), all four methods put the way from the gaseous precursor to the film too far uphill, by a mean 1.6 to 1.9 eV a molecule (47% to 57% of the mean size). Their spread doesn't show this error, and how it's shared among the steps is unknown.", "A random 162 steps were searched again on PET-MAD alone, about three times as hard and from another seed. In rev-vdW-DF2 its top was over 0.1 eV lower (about 14% of a typical barrier) in 24, and that much higher in 11. Only 10 of the lower ones were converged saddles that lead to the products, and those were at most 0.5 eV lower.", "As a test of the program alone, VASP made r²SCAN+rVV10 single points on the same structures for 1099 steps of smaller fragments without spin. Its barriers differed from our DFT code's by a mean 0.004 eV (0.6% of their mean size), and by at most 0.03."], "outcome": "On the lowest proposed path DFT found no saddle, and its products relaxed straight back to the reactants. The path may rise further, so the barrier is a lower bound for it. The top is no stationary point: DFT relaxed it with its reacting coordinates held where PET-MAD's path was highest, and with springs on any other bond within the adsorbate that was about to part.", "top_above_the_reactants_eV": {"rev-vdW-DF2": 0.13, "r²SCAN+rVV10": 0.14, "optB88-vdW": 0.33, "RPBE": 0.87, "range": "0.74 eV, 201% of their mean size (0.20 eV without RPBE)"}, "reaction_energy_eV": {"rev-vdW-DF2": -0.06, "r²SCAN+rVV10": -0.09, "optB88-vdW": 0.12, "RPBE": 0.57, "range": "0.66 eV, 314% of their mean size (0.21 eV without RPBE)", "signs": "differ"}, "rates": {"about": "By transition-state theory, at kT/h over the highest in free energy of the top and the two sides, with no tunnelling, diffusion or count of equivalent paths. Where two fragments meet, a constant is per site, and is to be multiplied by both coverages. The adsorbate's atoms vibrate harmonically on a rigid slab, with imaginary modes and those under 50 cm⁻¹ raised to that, which understates the entropy of what is loosely bound.", "°C": [200, 300, 400], "forward": {"rev-vdW-DF2_zero_point_change_to_the_top_eV": -0.14, "rev-vdW-DF2_prefactor_over_the_top_at_300_°C_per_s": "1.5e+11", "log10_rate_constant_per_s": {"rev-vdW-DF2": [11.3, 11.3, 11.3], "r²SCAN+rVV10": [11.2, 11.2, 11.2], "optB88-vdW": [9.1, 9.5, 9.8], "RPBE": [3.4, 4.8, 5.8], "range": [7.9, 6.5, 5.5], "range_without_RPBE": [2.2, 1.8, 1.5]}}, "backward": {"rev-vdW-DF2_zero_point_change_to_the_top_eV": -0.05, "rev-vdW-DF2_prefactor_over_the_top_at_300_°C_per_s": "1.6e+12", "log10_rate_constant_per_s": {"rev-vdW-DF2": [10.7, 11.0, 11.2], "r²SCAN+rVV10": [10.3, 10.7, 10.9], "optB88-vdW": [10.5, 10.8, 11.0], "RPBE": [9.6, 10.1, 10.4], "range": [1.1, 0.9, 0.8], "range_without_RPBE": [0.4, 0.3, 0.3]}}}, "in_rev-vdW-DF2": {"apart": {"W(Cp)*": "W to 4 W", "W*": "W to 4 W", "(Cp)*": "C to 1 W; C to 2 W (×4)"}, "along_the_path": {"before": {"eV_against_the_top_on_the_structures_mesh": -0.06, "parting_W1–C10_Å": 2.49, "bonded": "W to 4 W; C to 2 W; C to 3 W; C to 1 W (×3)"}, "top": {"eV_against_the_top_on_the_structures_mesh": 0.0, "parting_W1–C10_Å": 2.9, "bonded": "W to 4 W; C to 2 W; C to 3 W; C to 1 W (×3)"}}, "at_the_top": {"bonds_to_the_slab_Å": {"W1–W(s)": [2.46, 2.47, 2.69, 2.88], "C2–W(s)": [2.29, 2.47], "C4–W(s)": [2.46, 2.5, 2.56], "C6–W(s)": [2.14], "C8–W(s)": [2.42], "C10–W(s)": [2.17]}, "own_bonds_Å": {"C2–C4": 1.54, "C4–C6": 1.49, "C6–C8": 1.46, "C2–C10": 1.5, "C8–C10": 1.49}, "bader_charge_e": -1.36, "bader_charges_e": {"W1": -0.11, "C2": -0.33, "C4": -0.37, "C6": -0.22, "C8": -0.25, "C10": -0.27}, "work_function_eV": {"clean": 5.02, "with_it": 4.03}, "d_band_centre_of_the_bonded_atoms_when_clean_eV": 0.0, "largest_move_of_a_slab_atom_Å": 0.26, "wavenumbers_cm-1": "43 99 109 136 185 188 246 299 413 536 583 677 685 700 765 785 824 883 893 921 932 975 1001 1122 1161 1179 1228 1252 2872 2899 2967 3005 3068", "structure_Å": "W1 0.00 0.00 1.86; C2 -3.64 1.70 2.04; H3 -4.18 0.96 2.64; C4 -4.21 3.12 1.88; H5 -5.18 3.37 2.36; C6 -3.10 4.07 2.19; H7 -3.24 4.96 2.80; C8 -1.87 3.29 2.13; H9 -0.92 3.70 2.51; C10 -2.18 1.85 2.36; H11 -1.80 1.37 3.28; W(s) -1.09 -1.21 0.01; W(s) -1.97 1.35 0.26; W(s) 1.68 -1.16 0.12; W(s) 0.81 1.43 0.01; W(s) -4.70 1.41 0.04; W(s) -5.64 3.99 0.02; W(s) -2.86 4.06 0.06"}}, "notes": ["Another path has a saddle in rev-vdW-DF2, at +0.83 eV from this top."], "run_times": ["a search for a fragment's poses with the learned potential PET-MAD (75 atoms): 507 s on 16 vCPUs (Intel Xeon).", "a search for a step's saddles with the learned potential PET-MAD (75 atoms): 885 s on 16 vCPUs (AMD EPYC).", "rev-vdW-DF2 search for a saddle and its ends in our DFT code, with the learned potential PET-MAD choosing the steps, 2 runs (75 atoms): 1,639 to 2,759 s each on 16 vCPUs (Intel Xeon).", "rev-vdW-DF2 relaxation of a slab in our DFT code (64 atoms): 78 s on 16 vCPUs (Intel Xeon).", "rev-vdW-DF2 single point on a slab in our DFT code, with a search for lower electronic states, 3 runs (64 to 75 atoms): 35 to 380 s each on 16 vCPUs (AMD EPYC, Intel Xeon).", "r²SCAN+rVV10 single point on a slab in our DFT code, with a search for lower electronic states, 2 runs (64 to 75 atoms): 196 to 449 s each on 16 vCPUs (Intel Xeon).", "optB88-vdW single point on a slab in our DFT code, with a search for lower electronic states, 2 runs (64 to 75 atoms): 75 to 177 s each on 16 vCPUs (AMD EPYC, Intel Xeon).", "RPBE single point on a slab in our DFT code, with a search for lower electronic states, 2 runs (64 to 75 atoms): 36 to 44 s each on 16 vCPUs (AMD EPYC).", "searches for saddles and their ends with a learned potential, and not DFT (75 atoms): 5 s on one shared H100.", "rev-vdW-DF2 force constants of an adsorbate by finite differences in our DFT code, 2 runs (75 atoms): 1,203 to 1,595 s each on 16 vCPUs (AMD EPYC)."]}